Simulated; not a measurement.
{"formula": "Ca2NbVO6", "space_group": "P-1", "property": "refractive index and optical absorption", "method": {"name": "r²SCAN+U by independent particles, moved to HSE06's gap, without excitons, local fields, phonons or spin–orbit coupling", "program": "dft", "known_error": "We have no test on magnets, and in our tests on 54 other crystals with direct gaps over 1.2 eV, it missed the refractive index measured below the gap by 3% on average."}, "notes": ["HSE06 can hold up moments and open a false gap in a compound that is really a metal, as many with one d electron or a mixed valence are.", "The onsets share the error of HSE06's gap. In our tests on seven magnetic oxides of Ti or V, HSE06's gap was 0.9 to 2.2 eV wider than the measured one.", "The remaining notes are on the crystal's structure and ground state.", "In our tests on oxides, the gap in r²SCAN with a U missed measured ones by 0.5 eV on average, and was about as often too wide as too narrow.", "r²SCAN+U can choose the wrong magnetic order, or give one to a crystal that really has none.", "With a U, an order of the d orbitals can distort a crystal far more than it really does."], "caution": "Some of these results are doubtful; see the notes after them.", "structure": {"cell": {"a": 5.442, "b": 5.448, "c": 5.505, "alpha": 119.5, "beta": 119.34, "gamma": 90.31}, "sites": [["Ca", "2i", 0.2529, 0.733, 0.4871], ["Nb", "1a", 0, 0, 0], ["V", "1e", 0.5, 0.5, 0], ["O", "2i", 0.1954, 0.6938, 0.0004], ["O", "2i", 0.2606, 0.1562, 0.9167], ["O", "2i", 0.2939, 0.2917, 0.4913]], "relaxed_in": "r²SCAN+U (U = 1 eV on V)", "starting_structure": "a calculated one from the Alexandria database"}, "values": {"refractive_index_at_long_wavelengths": 2.2, "electronic_permittivity": 4.83, "refractive_index_at_589_nm": 2.3, "refractive_index_at_589_nm_by_polarisation": {"at 26° from c": 2.28, "at 66° from c": 2.31, "at 42° from a": 2.33}, "birefringence_at_long_wavelengths": 0.036, "birefringence_at_589_nm": 0.052, "abbe_number": null, "onset_of_direct_absorption_at_1_per_μm_eV": 2.99, "onset_above_band_gap_eV": 0.97, "onset_of_direct_absorption_at_10_per_μm_eV": 3.67, "direct_absorption_at_589_nm_per_μm": 0, "efficiency_of_an_ideal_solar_cell_0.5_μm_thick_by_direct_absorption_percent": 7.9}, "ground_state": {"method": "r²SCAN+U", "program": "dft", "energy_above_hull_meV_per_atom": 17, "magnetic_order": "antiferromagnetic"}, "notes_on_the_results": {"notes": ["Every transition is moved up by 1.32 eV, which makes the least direct gap 2.16 eV, as in HSE06. The band gap in HSE06 is 2.02 eV, and without phonons nothing is absorbed between the two.", "The transition across r²SCAN+U's least direct gap is forbidden or nearly so: its Kane energy 2|p|²/m is under 0.01 eV. The first transition at that point whose mean Kane energy is 1 eV or more lies 1.60 eV higher.", "Direct absorption that is under 1 per μm, but can still matter in a thick piece, begins at the least direct gap of 2.16 eV.", "Some polarisation reaches 1 per μm at 2.39 eV, but from 3.30 to 3.53 eV none does, and only at 3.58 eV do they all. The first polarisation lies at 28° from a and the last at 41° from b, 23° apart. In between, the strongest absorption falls back to 0.51 per μm, at 3.38 eV.", "Up to 9 eV, the mean ε₂, smoothed by 0.1 eV, has peaks of 7.8 at 3.8 eV, 6.9 at 6.5 eV and 4.7 at 7.9 eV.", "The mean index rises by 0.0865 from 656 to 486 nm, for an Abbe number of 15.1, which doesn't count, since the crystal absorbs at or near those wavelengths.", "Sunlight (AM1.5G) offers 14.1 mA/cm² above the band gap of 2.02 eV, of which a film 500 nm thick on a mirror, with no reflection at its front, absorbs 5.1 by direct transitions. With only the radiative loss of a perfect absorber with that gap, a film's efficiency would be 7.9%. That is as uncertain as the absorption near the edge.", "The shift exceeds the gap that it corrects, so the strength of the absorption near the edge is uncertain. Where that absorption is strong, the index is uncertain too, even at long wavelengths. In a magnet one shift for all transitions is crude, and those within an ion's own shell, which colour many such crystals, are missing.", "A weaker band lies below the main absorption, and the onset at 1 per μm may be either's.", "The remaining notes are on the crystal's structure and ground state.", "The crystal's relaxation began in space group C2/m with 10 atoms in the primitive cell, and didn't keep that symmetry.", "The crystal lies 17 meV per atom above another structure of this formula, one from Alexandria in space group P2_1/c."]}, "run_times": {"this_property": ["HSE06 single point with band energies (20 atoms, 32 k-points, bands at 1 k-point, spin-polarised): 94 s on 16 vCPUs (AMD EPYC).", "r²SCAN+U single point with independent-particle optics (20 atoms, 192 k-points, 176 bands, k·p interpolation between the k-points, spin-polarised): 1.9 min on 16 vCPUs (AMD EPYC).", "r²SCAN+U single point with independent-particle optics (20 atoms, 192 k-points, 1 k-point for the optics, 66 empty bands, spin-polarised): 1.9 min on 16 vCPUs (AMD EPYC).", "Together these used 86 vCPU-minutes."]}}